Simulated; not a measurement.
{"material": "Cmcm ZrSi(010) on P4₂/n Zr₃Si(100)", "family": "joints between two conductors", "design": {"substrate": "Zr3Si", "film": "ZrSi", "fit": 1}, "method": "One abrupt interface between two stoichiometric slabs in vacuum, at 0 K, with the film strained to the substrate. Indices are on the axes of each space group's standard setting. Each crystal was relaxed beforehand in r²SCAN+rVV10 in VASP. The learned potential PET-MAD ranked its faces and endings, and with D3 chose the arrangement, and but for magnetic metals and some other magnets set the film's thinning and inner displacements and each slab's far face, which DFT holds as they are. r²SCAN+rVV10 in our DFT code (PAW, 480 eV, dipole correction) relaxed up to 6 Å on each side of the interface, and the same atoms of each slab alone, for up to three pairs of endings. The values are those of the pair with the highest work of separation less the cost of its two cuts, which is the potential's less what the bare slabs gain in DFT.", "check_against_measurements": {"summary": "The works were compared with published values for 30 pairs. The 6 pairs of solid elements, whose values rest on estimated surface energies, were 0.27 J/m² off (root mean square), but the 24 of a metal on a carbide, nitride or boride, mostly measured as liquid drops and then raised by 28% (the median by which the solid metals' calculated surface energies exceed their liquids' measured surface tensions), were 1.3 J/m² too high on average, and their differences hardly beat predicting none (1.15 against 1.26 J/m²). The work functions of 41 faces, nearly all of elements, were 0.31 eV off, and 0.11 eV too low on average. Works between other compounds, and the distance, are unchecked. About a fifth of the library was added after this comparison: most of its magnets, ordered alloys and semimetals, every crystal of over 24 atoms, and those with Pr, Nd or a noble gas.", "properties": {"work of separation": {"bar": "missed, with an error in a change of 1.18 J/m², against a bar of 0.45 and 1.44 for predicting no change", "least_change_taken_as_resolved": "1.45 J/m²"}, "contact potential": {"bar": "missed, with an error in a change of 0.41 eV, against a bar of 0.30 and 0.82 for predicting no change", "least_change_taken_as_resolved": "0.45 eV"}}}, "warnings": ["Only those faces of Zr₃Si that have small cells were tried, so it may have one of lower energy.", "Nothing tests how far the two crystals would react in time, or whether this interface could be grown. Other faces, endings or oxygen contents can give very different values."], "substrate": {"formula": "Zr3Si", "space_group": "P4_2/n", "lattice_lengths_A": [11.0, 11.0, 5.432], "face": "(100)", "cells_in_the_ending": 1, "outer_planes_before_relaxing": "ZrSi, Zr₂ at 0.7 Å, Zr at 1.2 Å, ZrSi at 1.8 Å", "on_the_relaxed_bare_face": "each element's outermost atom lies at a depth of 0.0 Å for Zr and 0.0 Å for Si", "bare_work_function_eV": 3.58}, "film": {"formula": "ZrSi", "space_group": "Cmcm", "lattice_lengths_A": [3.763, 9.933, 3.751], "face": "(010)", "cells_in_the_ending": 1, "outer_planes_before_relaxing": "Si, Zr at 0.7 Å, Zr at 2.7 Å", "on_the_relaxed_bare_face": "each element's outermost atom lies at a depth of 0.0 Å for Si and 0.5 Å for Zr", "note": "The lattice lengths are the unstrained crystal's, and the bare levels the strained film's.", "bare_work_function_eV": 4.56}, "fit": "4 cells of ZrSi(010) on 1 of Zr₃Si(100), with [101] along [001], in 59.8 Å² and 96 atoms; the film is strained by +3.5% and +2.2% in the plane and −1.0% along its normal", "values": {"work_of_separation_J_per_m2": 3.19, "shortest_distance_across_A": 2.4, "contact_potential_eV": 0.98}, "standard_errors": {}, "definitions": {"work_of_separation_J_per_m2": "The energy to part the interface into two relaxed slabs, with the film still strained.", "shortest_distance_across_A": "The shortest distance between an atom of the substrate and one of the film.", "contact_potential_eV": "The film's work function less the substrate's, on the bare faces that join."}, "search": ["the learned potential PET-MAD, with D3's dispersion, relaxed 30 placings of 3 pairs of endings, and has a work of separation of 3.34 J/m² for this one", "Zr₃Si ends, before relaxing and in one cell of its face, in ZrSi, Zr₂ at 0.7 Å, Zr at 1.2 Å, ZrSi at 1.8 Å", "ZrSi ends, before relaxing and in one cell of its face, in Si, Zr at 0.7 Å, Zr at 2.7 Å"], "other_endings": ["in the same DFT with Zr₃Si ending in Zr₂, Zr at 0.6 Å, ZrSi at 1.2 Å, Zr at 1.5 Å, which ranks 0.19 J/m² behind: contact potential +1.12 eV and work of separation 3.02 J/m², with a bare work function of 3.45 eV for Zr₃Si and Si–Zr nearest across (its joined cell's furthest atom, of Zr, moved 0.59 Å)", "in the same DFT with Zr₃Si ending in ZrSi, ZrSi at 0.8 Å, Zr₂ at 1.5 Å, Zr at 2.0 Å, which ranks 0.23 J/m² behind: contact potential +0.77 eV and work of separation 2.98 J/m², with a bare work function of 3.80 eV for Zr₃Si and Si–Si nearest across (its joined cell's furthest atom, of Zr, moved 0.67 Å)"], "bonding": "shortest distance across 2.40 Å (Si–Si, the film's atom first); contacts within 1.17 times their covalent radii and 0.7 Å of both atoms' shortest: Si–Si 3.3 per nm² at 2.40–2.58 Å, Si–Zr 18.4 per nm² at 2.69–3.20 Å, Zr–Si 3.3 per nm² at 2.78–3.06 Å, Zr–Zr 10.0 per nm² at 2.89–3.44 Å", "structure": {"cell_A": [[5.432, 0.0, 0.0], [0.0, 11.0, 0.0], [0.0, 0.0, 43.2]], "symbols": "Zr Si Zr Zr Zr Zr Si Zr Zr Si Zr Zr Zr Zr Si Zr Zr Si Zr Zr Zr Zr Si Zr Zr Si Zr Zr Zr Zr Si Zr Zr Si Zr Zr Zr Zr Si Zr Zr Si Zr Zr Zr Zr Si Zr Si Zr Zr Si Si Zr Zr Si Si Zr Zr Si Si Zr Zr Si Si Zr Zr Si Si Zr Zr Si Si Zr Zr Si Si Zr Zr Si Si Zr Zr Si Si Zr Zr Si Si Zr Zr Si Si Zr Zr Si", "substrate_atoms": 48, "positions_from_the_learned_potential_A": [[4.05, 3.95, 6.56], [1.23, 3.29, 6.56], [2.45, 9.94, 7.2], [5.36, 0.92, 7.38], [1.5, 5.83, 7.62], [5.3, 8.58, 8.02], [4.26, 5.96, 8.29], [2.71, 1.96, 8.46], [0.07, 3.52, 9.21], [3.9, 10.54, 9.34], [2.71, 7.92, 9.55], [1.22, 10.71, 10.05], [2.87, 4.62, 10.36], [0.17, 6.68, 10.61], [1.59, 2.27, 11.13], [4.24, 1.52, 11.28], [4.23, 9.48, 11.88], [1.56, 8.74, 12.04], [0.18, 4.31, 12.48], [2.9, 6.41, 12.77], [1.21, 0.3, 13.1], [2.77, 3.12, 13.55], [3.87, 0.46, 13.84], [0.05, 7.47, 13.96], [2.66, 9.03, 14.7], [4.28, 5.04, 14.82], [5.38, 2.38, 15.11], [1.51, 5.2, 15.56], [5.25, 10.1, 15.89], [2.54, 1.19, 16.17], [1.15, 7.76, 16.61], [3.92, 7.02, 16.78], [3.89, 4.01, 17.46], [1.11, 3.28, 17.54], [2.56, 9.78, 17.89], [5.14, 0.93, 18.27], [1.6, 5.89, 18.68], [5.41, 8.66, 18.99], [4.35, 6.04, 19.4], [2.42, 1.83, 19.41], [0.11, 3.65, 20.22], [3.77, 10.44, 20.17], [3.23, 7.95, 21.18], [1.04, 10.36, 21.38], [3.01, 4.63, 21.4], [0.55, 6.87, 21.5], [1.28, 2.05, 22.11], [3.98, 1.52, 21.74], [2.27, 3.41, 36.64], [4.99, 3.41, 36.18], [2.27, 3.42, 33.97], [4.99, 3.42, 33.41], [3.63, 2.04, 31.85], [3.63, 4.79, 31.21], [3.63, 2.04, 29.11], [3.63, 4.79, 28.47], [2.29, 3.42, 26.96], [5.01, 3.43, 26.26], [2.32, 3.41, 24.29], [4.97, 3.48, 23.37], [2.27, 8.91, 36.64], [4.99, 8.91, 36.18], [2.27, 8.92, 33.97], [4.99, 8.92, 33.41], [3.63, 7.54, 31.85], [3.63, 10.29, 31.21], [3.63, 7.54, 29.11], [3.63, 10.29, 28.47], [2.26, 8.92, 26.92], [4.97, 8.91, 26.27], [2.18, 8.86, 24.17], [4.93, 8.88, 23.4], [4.99, 6.16, 36.64], [2.27, 6.16, 36.18], [4.99, 6.17, 33.97], [2.27, 6.17, 33.41], [0.91, 4.79, 31.85], [0.91, 7.54, 31.21], [0.92, 4.79, 29.11], [0.91, 7.54, 28.47], [4.98, 6.17, 26.93], [2.26, 6.17, 26.31], [4.89, 6.16, 24.23], [2.23, 6.17, 23.54], [4.99, 0.66, 36.64], [2.27, 0.66, 36.18], [4.99, 0.67, 33.97], [2.27, 0.67, 33.41], [0.91, 10.29, 31.85], [0.91, 2.04, 31.21], [0.92, 10.29, 29.11], [0.91, 2.04, 28.47], [4.99, 0.67, 26.96], [2.28, 0.67, 26.36], [5.11, 0.65, 24.27], [2.36, 0.58, 23.68]], "relaxed_positions_A": [[4.05, 3.95, 6.56], [1.23, 3.29, 6.56], [2.45, 9.94, 7.2], [5.36, 0.92, 7.38], [1.5, 5.83, 7.62], [5.3, 8.58, 8.02], [4.26, 5.96, 8.29], [2.71, 1.96, 8.46], [0.07, 3.52, 9.21], [3.9, 10.54, 9.34], [2.71, 7.92, 9.55], [1.22, 10.71, 10.05], [2.87, 4.62, 10.36], [0.17, 6.68, 10.61], [1.59, 2.27, 11.13], [4.24, 1.52, 11.28], [4.23, 9.48, 11.88], [1.56, 8.74, 12.04], [0.18, 4.31, 12.48], [2.9, 6.41, 12.77], [1.21, 0.3, 13.1], [2.77, 3.12, 13.55], [3.87, 0.46, 13.84], [0.05, 7.47, 13.96], [2.66, 9.03, 14.7], [4.28, 5.04, 14.82], [5.38, 2.38, 15.11], [1.51, 5.2, 15.56], [5.25, 10.1, 15.89], [2.54, 1.19, 16.17], [1.15, 7.76, 16.61], [3.92, 7.02, 16.78], [3.88, 4.0, 17.45], [1.09, 3.29, 17.54], [2.59, 9.75, 17.9], [5.09, 0.95, 18.26], [1.56, 5.89, 18.69], [5.41, 8.68, 18.99], [4.33, 6.06, 19.4], [2.4, 1.8, 19.4], [0.12, 3.64, 20.23], [3.76, 10.43, 20.21], [3.26, 7.94, 21.23], [1.04, 10.35, 21.41], [3.0, 4.6, 21.42], [0.58, 6.84, 21.51], [1.29, 2.05, 22.11], [3.99, 1.54, 21.78], [2.3, 3.43, 36.69], [5.01, 3.43, 36.22], [2.3, 3.43, 34.02], [5.01, 3.44, 33.46], [3.66, 2.06, 31.9], [3.66, 4.81, 31.26], [3.66, 2.06, 29.16], [3.66, 4.81, 28.52], [2.32, 3.43, 26.99], [5.03, 3.44, 26.29], [2.33, 3.42, 24.3], [4.98, 3.48, 23.38], [2.3, 8.93, 36.69], [5.01, 8.93, 36.22], [2.3, 8.93, 34.02], [5.01, 8.94, 33.46], [3.66, 7.56, 31.9], [3.66, 10.31, 31.26], [3.66, 7.56, 29.16], [3.66, 10.31, 28.52], [2.28, 8.93, 26.95], [4.99, 8.92, 26.3], [2.23, 8.89, 24.2], [4.98, 8.88, 23.43], [5.01, 6.18, 36.69], [2.3, 6.18, 36.22], [5.02, 6.18, 34.02], [2.3, 6.19, 33.46], [0.94, 4.81, 31.9], [0.94, 7.56, 31.26], [0.94, 4.81, 29.16], [0.94, 7.56, 28.52], [5.01, 6.19, 26.96], [2.29, 6.18, 26.33], [4.93, 6.16, 24.23], [2.27, 6.18, 23.57], [5.01, 0.68, 36.69], [2.3, 0.68, 36.22], [5.02, 0.68, 34.02], [2.3, 0.69, 33.46], [0.94, 10.31, 31.9], [0.94, 2.06, 31.26], [0.94, 10.31, 29.16], [0.94, 2.06, 28.52], [5.02, 0.68, 26.99], [2.31, 0.68, 26.38], [5.1, 0.64, 24.29], [2.35, 0.59, 23.69]], "largest_force_eV_per_A": 0.021}, "run_times": ["structure search with the learned potential PET-MAD and D3 (96 atoms): 196 s on 16 vCPUs (AMD EPYC).", "r²SCAN+rVV10 relaxation of a slab in our DFT code, 7 runs (48 to 96 atoms): 73 to 355 s each on 16 vCPUs (AMD EPYC, Intel Xeon).", "r²SCAN+rVV10 single point of a slab in our DFT code, 7 runs (48 to 96 atoms): 56 to 451 s each on 16 vCPUs (Intel Xeon)."]}